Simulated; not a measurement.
{"formula": "TlCu6O8I", "space_group": "Fm-3m", "property": "magnetic ground state among collinear orders", "method": {"name": "r²SCAN", "program": "dft", "known_error": "On oxides and halides that come out as metals without a U in our tests, it told rightly whether a magnet has a net moment or is an antiferromagnet in 25 of 44, and gave moments to 32 of 38 that have no magnetic order. Its competing phases and elements may have used any of our builds. Put on one zero, their energies agreed within 0.13 meV per atom in nine of ten, but about one magnetic run in fifty ended in another state."}, "notes": ["The moments are spins alone, and a site's is that within a sphere whose radius is about 0.4 of its atom's shortest bond.", "The values with spin–orbit coupling rest on a further run, with no atom moved and the spins started along c. All the others leave it out.", "The polarisation is averaged over about 0.1 eV.", "Without a U, r²SCAN can turn an insulating oxide or halide with moments into a metal.", "r²SCAN can give a metal moments that are too large, or that the real one lacks, and can choose the wrong order."], "caution": "Some of these results are doubtful; see the notes after them.", "values": {"magnetic_order": "ferromagnetic", "kind_of_order_is_decided_in_this_method": false, "net_moment_μB_per_formula_unit": 3.98, "magnetisation_T": 0.24, "site_moments_μB": {"Cu": 0.44, "I": 0.07, "O": 0.15}, "spin_polarisation_at_fermi_level_percent": 81, "with_spin_orbit": {"sizes_of_spin_moments_μB": {"Cu": 0.43, "O": 0.15}, "net_spin_moment_μB_per_formula_unit": 3.93}, "without_it_on_the_same_k_points": {"sizes_of_spin_moments_μB": {"Cu": 0.44, "O": 0.15}, "net_spin_moment_μB_per_formula_unit": 3.96}, "list_of_orders": [{"order": "parallel spins", "energy_meV_per_magnetic_atom": 0}, {"order": "spins opposed in 1/3 of the Cu–Cu pairs at 3.26 Å, 1/3 of the bridged Cu–Cu pairs at 4.62 Å and 2/3 at 6.53 Å", "energy_meV_per_magnetic_atom": 4.6}, {"order": "spins opposed in 2/3 of the Cu–Cu pairs at 3.26 Å, none of the bridged Cu–Cu pairs at 4.62 Å and none at 6.53 Å", "energy_meV_per_magnetic_atom": 8.6}]}, "structure": {"cell": {"a": 9.234}, "sites": [["Tl", "4a", 0, 0, 0], ["Cu", "24d", 0, 0.25, 0.25], ["I", "4b", 0.5, 0.5, 0.5], ["O", "32f", 0.145, 0.145, 0.145]], "relaxed_in": "r²SCAN", "starting_structure": "a calculated one, made by putting other elements into a structure from the Materials Project or the Crystallography Open Database and relaxing it with the learned potential PET-OMat"}, "ground_state": {"method": "r²SCAN", "program": "dft", "energy_above_hull_meV_per_atom": 0}, "notes_on_the_results": {"notes": ["By their coarse meshes of k-points, the list's energies can be several meV off.", "The magnetic order is undecided, since the lowest states are too close to rank with confidence. One of them has opposed spins and no net moment, and the values are for another. The pairs that I bridges at over 140° are Cu–I–Cu at 6.53 Å (180°).", "This is the lowest state found from ten collinear starts. The list's distances and energies, per Cu, are from rougher runs with fewer k-points, on the structure relaxed from parallel spins. With the two compared states relaxed and with the full k-points, the best other state lies 2.8 meV per Cu higher. The list leaves out further states, from +9.2 up.", "The minority spin has a gap of 0.51 eV, with the Fermi level within 0.05 eV of its upper edge."]}}